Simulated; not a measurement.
{"formula": "(CH6N3)(BF4)", "space_group": "R3m", "property": "relaxed structure and formation energy", "method": {"name": "r²SCAN+rVV10", "program": "dft", "known_error": "On molecular and organic crystals with hydrogen in our tests, none with a Hubbard U, it put 14 formation energies 0.1 eV per atom below their measured enthalpies, and made volumes 5% too small, on average. Its competing phases and elements may have used any of our builds. Put on one zero, their energies agreed within 0.13 meV per atom in nine of ten, but about one magnetic run in fifty ended in another state."}, "notes": ["The hull is built from a list of measured and predicted phases of these elements, in the same method. Most of those were relaxed by a learned potential and then loosely by DFT, which in a few left the potential's cell as it was.", "The formation energy leaves out zero-point energy, which matters with so much hydrogen, and in our tests those of compounds rich in N–H bonds lay 0.06 to 0.19 eV per atom below their measured enthalpies.", "The cohesive energy is relative to free atoms, and not to free molecules.", "A label such as F1 counts that element's sites, in the structure's order.", "The formation energy is relative to graphite, H₂ molecules, α-rhombohedral B, N₂ molecules and F₂ molecules.", "Our list of phases has no other structure of this formula, so none was compared.", "In a crystal of molecules, the gap in r²SCAN+rVV10 was typically 35 to 45% narrower than by G₀W₀ in our tests."], "values": {"formation_energy_eV_per_atom": -1.346, "energy_above_hull_meV_per_atom": 8, "cohesive_energy_eV_per_atom": 4.41, "band_gap_eV": 6.23, "gap_is_direct": false, "least_direct_gap_eV": 6.28, "density_g_per_cm3": 1.89, "volume_Å3_per_atom": 8.6, "magnetic_order": "none", "dimensions_of_bonding": 0, "is_polar": true, "nearest_neighbours_Å": {"H–N": 1.01, "C–N": 1.33, "B–F": 1.38}, "neighbours": {"C": "3 N at 1.33 Å", "H": "1 N at 1.01 Å, facing 1 F at 1.92 Å (N–H···F 172°)", "B": "4 F (1 at 1.38 and 3 at 1.41 Å)", "N": "2 H at 1.01 Å (118° apart) and 1 C at 1.33 Å", "F1": "1 B at 1.38 Å", "F2": "1 B at 1.41 Å"}, "lowest_mixture_of_other_formulas": [{"formula": "BNH3F3", "space_group": "Pbca", "share_of_atoms": 0.356, "formation_energy_eV_per_atom": -1.88, "structure_is_from": "the Materials Project"}, {"formula": "NH4F", "space_group": "P-43m", "share_of_atoms": 0.267, "formation_energy_eV_per_atom": -0.962, "structure_is_from": "our own calculations"}, {"formula": "NH4BF4", "space_group": "Pnma", "share_of_atoms": 0.222, "formation_energy_eV_per_atom": -1.911, "structure_is_from": "the Materials Project"}, {"formula": "N2", "space_group": "P4_2/mnm", "share_of_atoms": 0.089, "formation_energy_eV_per_atom": -0.047, "structure_is_from": "the Materials Project"}, {"formula": "C", "share_of_atoms": 0.067}], "energy_above_that_mixture_meV_per_atom": 8}, "measured": ["Measured at an unlisted temperature: a = 7.452 Å and c = 9.105 Å (Journal of Physics C 20, 5433, 1987; COD 1529841). The relaxed volume is 11.7% smaller. In the measured cell, the relaxed fractional coordinates put every atom but H within 0.16 Å of its measured place, and every H within 0.33 Å. A measured place of H is often rough, above all where it was found with X-rays, which hardly see H and put it too near the atom that it is bonded to.", "Measured: optical gap 6.42 eV (UV transmission cut-off edge).", "Measured: volume 9.73 Å³/atom (diffraction)."], "structure": {"cell": {"a": 7.356, "c": 8.255}, "sites": [["C", "3a", 0, 0, 0], ["H", "18c", 0.0275, 0.2903, 1.0033], ["B", "3a", 0, 0, 0.5863], ["N", "9b", 0.1044, 0.8956, 0.9992], ["F", "3a", 0, 0, 0.4185], ["F", "9b", 0.2297, 0.7703, 0.3123]], "relaxed_in": "r²SCAN+rVV10", "before_relaxation": {"source": "a measured one from the Crystallography Open Database", "space_group": "R3m", "cell": {"a": 7.452, "c": 9.105}, "sites": [["C", "3a", 0, 0, 0], ["H", "18c", 0.0407, 0.2643, 0.9813], ["B", "3a", 0, 0, 0.59], ["N", "9b", 0.1023, 0.8977, 0.9987], ["F", "3a", 0, 0, 0.435], ["F", "9b", 0.2333, 0.7667, 0.3057]]}}, "notes_on_the_results": {"notes": ["DFT reaches this structure both by itself and after a learned potential has taken the relaxation's first steps. No distortion of lower symmetry was looked for, except any that an order of spins or orbitals brings, so the crystal may be unstable against one.", "Its volume ends 12% smaller and its cell's c ends 9% shorter than in the measured structure from which it began. The calculation leaves out thermal and zero-point expansion.", "The strongest bonds, judged by their lengths, form separate CH₆N₃ and BF₄ groups, and the shortest contact between those is H–F at 1.92 Å. Between atoms other than H it is N–F at 2.93 Å.", "The NH₄F in the mixture lies 11 meV per atom below a measured form, which is in space group P6_3mc (COD 2107259).", "No moments survive from a start with parallel spins.", "The band gap is indirect, from the zone-boundary point k = (0.5, 0.5, 0) to the zone-boundary point k = (0, 1, 0.5). The least direct gap lies at the zone-boundary point k = (0, 1, 0.5). Here k is in the reciprocal axes of the conventional cell."]}, "run_times": {"relaxation_and_ground_state": ["r²SCAN+rVV10 single point, 2 runs (15 atoms, spin-polarised): 9 s (80 k-points) and 9 s (54 k-points) on 4 vCPUs (AMD EPYC).", "r²SCAN+rVV10 relaxation, 3 runs (15 atoms): from 15 s (54 k-points, 10 steps) to 16 s (80 k-points, 10 steps) on 4 vCPUs (AMD EPYC), summing to 46 s.", "r²SCAN+rVV10 relaxation (15 atoms, 275 k-points, 2 steps): 6 s on 16 vCPUs (AMD EPYC).", "r²SCAN+rVV10 single point with band energies (15 atoms, 108 k-points, bands at 71 k-points): 6 s on 16 vCPUs (AMD EPYC).", "r²SCAN+rVV10 single point with band energies (15 atoms, 108 k-points, bands at 22 k-points): 9 s on 4 vCPUs (AMD EPYC).", "Together these used 8.1 vCPU-minutes."]}}